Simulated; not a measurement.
{"formula": "Sr2Ru2O7", "space_group": "Fd-3m", "property": "a calculation that gave no result", "of": {"calculation": "magnetocrystalline anisotropy", "settings": {"functional": "r2SCAN", "self-consistent": false}}, "method": {"name": "magnetocrystalline anisotropy, for the crystal as relaxed in r²SCAN", "program": "dft"}, "notes": ["The remaining notes are on the crystal's structure and ground state.", "Without a U, r²SCAN can turn an insulating oxide or halide with moments into a metal.", "r²SCAN can give a metal moments that are too large, or that the real one lacks, and can choose the wrong order."], "caution": "The crystal's structure or ground state is in some doubt; see the notes after the results.", "structure": {"origin_choice": 2, "cell": {"a": 10.439}, "sites": [["Sr", "16c", 0, 0, 0], ["Ru", "16d", 0.5, 0.5, 0.5], ["O", "8a", 0.125, 0.125, 0.125], ["O", "48f", 0.4354, 0.125, 0.125]], "relaxed_in": "r²SCAN", "starting_structure": "a calculated one from the Alexandria database"}, "ground_state": {"method": "r²SCAN", "program": "dft", "energy_above_hull_meV_per_atom": 81, "magnetic_order": "ferrimagnetic"}, "notes_on_the_results": {"notes": ["The anisotropy is not settled, since the spins' response to spin–orbit coupling comes out unstable. An unstable response may be the method's fault, or the calculated collinear order may be no minimum.", "The remaining notes are on the crystal's structure and ground state.", "In its magnetic order, a distortion strains the crystal by up to 0.3% and shifts atoms by up to 0.03 Å, which is averaged out in the structure that is given.", "The ground state leaves out spin–orbit coupling, which is strong on Ru, and can change or remove the moments, and with them the order and any gap."]}, "run_times": {"this_calculation": ["r²SCAN single point with force-theorem magnetic anisotropy, stopped by an error, 3 runs (22 atoms, 5×5×5 k-mesh, spin-polarised): 41 to 99 s each on 16 vCPUs, summing to 3.4 min."]}}